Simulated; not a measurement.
{"formula": "CaAg2SiSe4", "space_group": "I222", "property": "point defect", "of": {"defect": "Se vacancy"}, "method": {"name": "r²SCAN+rVV10 supercell at one k-point, searched from several starting structures in PBEsol, corrected for its size, and set against HSE06's band edges", "program": "VASP 6.6.1, with our DFT code for the band edges and the permittivity, and pydefect 0.10.1 for the correction", "known_error": "Seven anion vacancies' levels were 0.6 eV from measured ones on average; formation energies were 0.5 eV off for Schottky and Frenkel pairs, nearly all in halides, and a like calculation of neutral oxygen vacancies was 0.8 eV off."}, "notes": ["Charges from +2 to 0 were calculated, in a supercell of 48 atoms whose images lie 10.4 Å apart. There, at one mean-value k-point, away from Γ, VASP relaxed six defect structures with PBEsol, and then, with r²SCAN+rVV10, the best at each charge that the defect held. A relaxation stops, often at its first step in the second functional, once it is predicted to gain under 4 meV more in the first or 8 meV in the second, and that gain is counted. One that runs out of steps may have up to 50 meV left. The size correction (after Kumagai and Oba) uses a static permittivity of 11.0 to 18.7 by axis.", "Only the nearest neighbours are listed, so longer bonds may be left out.", "The remaining notes are on the crystal's structure and ground state.", "r²SCAN+rVV10 puts Cu's and Ag's filled d levels too high, so such a compound's gap is typically 0.6 to 1.1 eV too narrow, and can close."], "caution": "Some of these results are doubtful; see the notes after them.", "structure": {"cell": {"a": 7.099, "b": 7.331, "c": 7.322}, "sites": [["Ag", "4g", 0, 0.2983, 0], ["Ca", "2b", 0.5, 0, 0], ["Si", "2c", 0, 0, 0.5], ["Se", "8k", 0.1851, 0.1773, 0.318]], "relaxed_in": "r²SCAN+rVV10", "starting_structure": "a calculated one, made by putting other elements into a structure from the Materials Project or the Crystallography Open Database and relaxing it with the learned potential PET-OMat"}, "values": {"host_band_gap_eV": 0.8, "stable_charges": [0], "further_charges_may_be_stable": true, "transition_levels": [], "formation_energy_with_fermi_level_at_valence_band_top_eV": {"0": 1.21}, "formation_energy_with_fermi_level_in_mid_gap_eV": 1.21, "growth_for_these_energies": {"favours_the_defect": "most", "chemical_potentials_from_elements_at_0_K_eV": {"Se": -0.48}, "in_equilibrium_with": ["the phases into which the crystal would decompose, in its place", "elemental Ag", "solid SiSe₂ (structure by analogy)", "solid Ag₈SiSe₆ from Alexandria"]}, "opposite_growth": {"chemical_potentials_from_elements_at_0_K_eV": {"Se": 0.0}, "in_equilibrium_with": ["the phases into which the crystal would decompose, in its place", "elemental Se"], "adds_to_formation_energy_eV": 0.49}}, "ground_state": {"method": "r²SCAN+rVV10", "program": "our DFT code", "energy_above_hull_meV_per_atom": 42, "magnetic_order": "none"}, "notes_on_the_results": {"notes": ["Aligned by the mean electrostatic potential, HSE06's valence-band top lies 0.30 eV below r²SCAN+rVV10's, and its conduction-band bottom 0.18 eV above r²SCAN+rVV10's, whose gap is 0.32 eV with the supercell's settings. Unless it is said below, a deep level stays put while those edges move, so its depth changes by that edge's shift.", "The defect is neutral at every Fermi level, with no level in the gap.", "At a charge of 0, one Ag atom nearby moves 1.9 Å towards the site, and then has 1 Si at 2.44 Å, 1 Se at 2.67 Å and 2 Ag at 3.22 to 3.30 Å.", "These energies put the crystal 42 meV per atom above its competing phases of other formulas, so it is taken as level with them, which narrows the chemical potentials' range or fixes them.", "No run was made at a negative charge, since the search stops where PBEsol shows no level of the defect's own for more electrons, so such a state isn't ruled out."]}, "run_times": {"this_property": ["Our DFT code, r²SCAN single point, 2 runs (8 atoms): 9 s (4×4×4 k-mesh) and 13 s (192 k-points) on 4 vCPUs (AMD EPYC).", "Our DFT code, r²SCAN single point with band energies, 2 runs (8 atoms, 108 k-points): 13 s (bands at 8 k-points) and 32 s (bands at 102 k-points) on 4 vCPUs (AMD EPYC).", "Our DFT code, HSE06 single point, 2 runs (8 atoms, 96 k-points): 8.1 to 8.9 min each on 16 vCPUs.", "Our DFT code, r²SCAN single point with band energies (8 atoms, 108 k-points, bands at 4 k-points): 13 s on 4 vCPUs (AMD EPYC).", "Our DFT code, r²SCAN DFPT Γ-point phonons, permittivity and Born charges with their ground state (8 atoms, 108 k-points, 500-point k-mesh for the density and further k-points of its own for the field's response): 3.3 min on 4 vCPUs (AMD EPYC 9R45).", "pydefect, finite-size charge corrections, 3 runs: 2 to 3 s each on 4 vCPUs (Intel Xeon), summing to 7 s.", "Its runs, timed or not, include those on the perfect crystal, and any on an element, but not those behind its hull of competing phases."]}}